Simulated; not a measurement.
{"film": "amorphous In–Zn oxide (In:Zn = 5:1)", "defect": "one H in an oxygen vacancy", "method": "Plane-wave PAW DFT in VASP 6.6.1, with the potentials In_d, Ga_d_GW, Zn, O and H, at 450 eV, in a periodic amorphous cell of about 72 metal atoms, made self-consistent at the one k-point (¼, ¼, ¼). Each run begins with a rough one in PBEsol, which in a charged cell gives a BRMIX warning, as it starts from neutral atoms. Every run is a single point at a structure that r²SCAN relaxed in our DFT code, in a cell that a learned potential had quenched. A defect's structure is a minimum from a search about one site. It needn't be the lowest there, nor its charge the stable one. The cell has one defect for about 100 O, and a uniform background cancels any charge. Its O are matched to the perfect film's by the least movement, which also names any vacant site, and a distance from the defect is from the nearest of that site and its H. r²SCAN and LAK are meta-GGAs, and HSE06 is a screened hybrid. A shift is a core electron's binding energy, as XPS sees it, less its element's mean in the perfect cell. An initial-state shift has no hole, and is that of the depth of r²SCAN's 1s level, for the metals too. A shift with the hole comes from the cost in total energy of taking an electron from one atom's O 1s, In 3d, Ga 2p or Zn 2p shell and out of the cell, while the valence electrons relax, without spin, and the atoms and the other core electrons are held. That cost less the 1s level's depth is set against its mean over eight O, or two atoms of that metal, drawn at random from the perfect cell, and the difference is added to the initial-state shift. A defect's cell is aligned with the perfect one on the levels of the half of the atoms that lie furthest from the defect. The atoms described are any hydroxyl's O, the nearest metal to any H on metal and, where electrons are trapped, the nearby metal or pair of metals whose spheres gain most s electrons in r²SCAN. Beside an H, those must also match the metals that hold the electrons in our DFT code. If that leaves no O or no metal, the most changed one is added, which is that within 4 Å whose 1s level the defect moves most, up or down. In, Ga and Zn count as bonded to O within 2.65, 2.35 and 2.5 Å, and to H within 2.45, 2.2 and 2.25, and H to O within 1.3.", "film's_making": "The film is modelled by 7 cubic, periodic and stoichiometric cells of 174 atoms, with no surface and no hydrogen of their own. A learned potential cooled each from a melt, at 30 K/ps from 1,900 to 700 K, at no pressure. Most compositions were cooled more slowly, but those like this one then tend to crystallise. 1 more of this film's cells was dropped for beginning to crystallise. r²SCAN relaxed the cells to zero pressure, though a cube keeps a shear stress of about 1 GPa, and aged them: it put a vacancy (neutral, and +2) or a proton at each O, or a hydride beside each metal atom, relaxed, undid that and relaxed again, and kept any form that was over 0.04 eV lower with no O–O or metal–metal bond. A wider search can still find lower ones. A sputtered or ALD film isn't made so, and its structure may differ.", "known_errors": "An initial-state shift can have the wrong sign beside a defect: in our first 450 or so defects, r²SCAN's hole added 0.4 to 1.0 eV at a hydroxyl, and took 0.3 to 1.0 eV from a metal with trapped electrons, 0.2 ± 0.1 from a hydride's metal and 0.1 ± 0.2 from an O beside a vacancy. Beside a charged defect that was alone, with no free carriers, the shifts would be roughly 0.2 eV higher for each positive charge and lower for each negative one, which can be 100% of them, and that isn't added. The few drawn atoms leave the zero of the shifts with a hole unsure by about 0.04 eV, or 8% of a shift of 0.5 eV. In five defects' cells, a cutoff of 600 eV or four k-points moved r²SCAN's shifts by at most 0.01 eV, or 2% of their mean size. Between gases, such shifts were within about 5% of those of PySCF with all electrons, though each metal had only two or three gases. No larger cell was tried, and no second code has repeated a film.", "lab_check": "Against hydroxyls' measured O 1s shifts in eight crystalline hydroxides and oxyhydroxides, r²SCAN's were 14% (0.16 eV) off on average, mostly too small, which passes our bar of 25%. LAK's and HSE06's were 12% off. In amorphous InGaZnO₄, ZnGa₂O₄ and ZnAl₂O₄, seven separations of O 1s from a metal's line, less the same in that metal's own oxide, were 92% (0.23 eV) off in r²SCAN, which misses that bar, though the sources themselves scatter by 0.1 to 0.3 eV. The shifts of metal–metal bonds in GaSe and InSe had the right sign and were 33% too small, but are too few for a test. No shift at a vacancy or a hydride was checked.", "series": "XPS shifts: single H atoms in oxygen vacancies in amorphous In–Zn oxide (In:Zn = 5:1)", "cell": {"name": "cell 7, site 101", "atoms_with_no_defect": "In60 Zn12 O102", "side_Å": 13.26, "film's_density_g/cm³": 6.63}, "charge": "−1", "hydrogen_is": "H on metal", "metals_about_the_vacant_site_in_the_perfect_film": "In3", "atoms_within_4_Å_of_the_defect_or_described_below,_by_their_numbers_in_this_cell,_xyz_in_Å": "the vacant site: -0.54 0.35 0.58; H 173: 0.00 0.00 0.00; In 22: -0.19 1.97 0.36; O 92: -2.21 1.32 0.13; In 37: -1.85 -0.75 -0.49; In 32: 0.61 -0.34 2.39; O 86: 1.73 -1.53 1.14; Zn 71: 1.42 0.84 -2.20; O 123: 0.00 2.10 -1.81; In 21: 1.21 -2.53 -0.52; In 41: -1.53 1.36 3.08; O 95: -0.81 -2.51 -1.24; O 153: 1.86 -1.13 -2.02; O 134: 1.82 1.58 2.28; O 91: -0.63 3.11 2.13; O 100: -2.45 -2.32 1.05; O 84: -2.14 -0.15 -2.54; O 115: -0.32 -2.10 3.28; O 93: 1.31 3.49 0.13; O 160: -4.01 -0.49 -0.41; In 7: -4.27 1.00 1.19; In 42: -3.51 1.49 -1.79; In 50: -2.38 -1.92 3.28", "about_this_form": ["This form is a minimum in r²SCAN, but not in HSE06. Relaxing it in HSE06 in our DFT code led to another structure, with a move of 1.0 Å. All values here, HSE06's included, are at r²SCAN's structure.", "A wider search in r²SCAN has since found a lower form at this site and charge.", "In r²SCAN this form's highest filled level lies over the conduction edge or within 0.3 eV of it, so in a larger cell the band may take its electrons.", "The perfect film here is a lower form of the cell, to which the search for this defect led, though the drawn atoms are the first form's.", "Its H is bonded as at charge +1, and metals nearby trap the two further electrons. Except in Ga-rich films with no In, such forms nearly always lie over their site's form at +1 in HSE06, even with the Fermi level at the conduction edge."], "atoms": [{"line": "O 1s of atom 160", "is": "the most changed O within 4 Å", "neighbours_(and_how_many_O_each_metal_has)": "In at 2.14 Å (6 O), In at 2.17 Å (5 O), In at 2.20 Å (6 O), In at 2.46 Å (6 O)", "from_the_defect_Å": 3.7, "in_the_perfect_film": "In at 2.12 Å (5 O), In at 2.16 Å (5 O), In at 2.17 Å (5 O), In at 2.40 Å (6 O)", "moved_from_there_Å": 0.33, "initial-state_shift_in_r²SCAN_eV": -0.31, "of_which_the_change_from_the_perfect_film_eV": -0.58, "shift_with_the_hole_eV": {"r²SCAN": -0.41, "LAK": -0.39, "HSE06": -0.42}}, {"line": "In 3d of atom 22", "is": "the nearest metal to an H on metal", "neighbours": "O at 2.13, 2.15, 2.15 and 2.19 Å; H at 2.01 Å; nearest metal Zn at 3.01 Å", "from_the_defect_Å": 1.67, "in_the_perfect_film": "O at 2.07, 2.13, 2.14, 2.20 and 2.23 Å; nearest metal Zn at 3.08 Å", "moved_from_there_Å": 0.7, "initial-state_shift_in_r²SCAN_eV": 0.69, "of_which_the_change_from_the_perfect_film_eV": 0.4, "shift_with_the_hole_eV": {"r²SCAN": 0.41, "LAK": 0.42, "HSE06": 0.43}}, {"line": "In 3d of atom 41", "is": "a metal with a share of the trapped electrons", "neighbours": "O at 2.05, 2.06 and 2.19 Å; nearest metal In at 2.82 Å", "from_the_defect_Å": 2.88, "in_the_perfect_film": "O at 2.03, 2.09, 2.11, 2.20 and 2.20 Å; nearest metal Zn at 3.06 Å", "moved_from_there_Å": 2.27, "s_electrons_gained_in_r²SCAN": 0.16, "initial-state_shift_in_r²SCAN_eV": 0.15, "of_which_the_change_from_the_perfect_film_eV": 0.16, "shift_with_the_hole_eV": {"r²SCAN": -0.41, "LAK": -0.45, "HSE06": -0.44}}, {"line": "In 3d of atom 32", "is": "a metal with a share of the trapped electrons", "neighbours": "O at 2.06, 2.15, 2.18 and 2.27 Å; nearest metal In at 2.82 Å", "from_the_defect_Å": 2.25, "in_the_perfect_film": "O at 2.04, 2.05, 2.08, 2.09 and 2.29 Å; nearest metal In at 3.22 Å", "moved_from_there_Å": 0.29, "s_electrons_gained_in_r²SCAN": 0.08, "initial-state_shift_in_r²SCAN_eV": 0.08, "of_which_the_change_from_the_perfect_film_eV": 0.46, "shift_with_the_hole_eV": {"r²SCAN": -0.43, "LAK": -0.48, "HSE06": -0.47}}], "other_atoms_within_4_Å": {"columns": "the atom (and its neighbours), its distance from the defect in Å, its initial-state shift in r²SCAN, and the change in that from the perfect film, in eV", "rows": ["O 92 (In4) 1.98 -0.07 -0.13", "In 37 (5 O and 1 H, was 5 O) 2.02 0.49 0.11", "O 86 (In3) 2.57 -0.45 -0.02", "Zn 71 (4 O) 2.75 0.20 0.10", "O 123 (In3Zn) 2.78 0.31 0.05", "In 21 (5 O) 2.85 0.26 0.00", "O 95 (In3Zn) 2.91 0.67 -0.09", "O 153 (In2Zn2) 2.97 0.24 0.14", "O 134 (In4) 3.16 -0.49 -0.41", "O 91 (In3Zn) 3.17 -0.22 -0.28", "O 100 (In3Zn) 3.31 0.46 0.01", "O 84 (In4) 3.32 0.06 -0.19", "O 115 (In3) 3.65 -0.68 -0.18", "O 93 (In3Zn) 3.67 0.24 0.20", "In 7 (6 O, was 5 O) 3.84 -0.04 -0.31", "In 42 (6 O) 3.96 -0.05 -0.09", "In 50 (5 O) 3.98 -0.13 0.13"]}, "initial-state_shifts_in_r²SCAN_of_the_cell's_101_O": {"mean_change_from_the_perfect_film_of_the_12_within_4_Å_eV": -0.12, "greatest_eV": {"here": 0.72, "at_the_same_sites_in_the_perfect_film": 0.8}, "number_over_+0.8_eV": {"here": 0, "at_the_same_sites_in_the_perfect_film": 0}}, "rough_addition_to_the_shifts_beside_the_defect_if_it_were_alone,_with_no_background_or_free_carriers,_as_a_point_charge_in_the_film's_calculated_static_permittivity_eV": -0.17, "mean_seconds_for_one_hole_on_16_vCPUs,_with_the_last_two_starting_from_r²SCAN's_orbitals": {"the start in PBEsol": 250, "r²SCAN": 372, "LAK": 636, "HSE06": 2495}, "run_times": ["r²SCAN ground state, with core levels and field gradients, in VASP, 2 runs (174 atoms): 430 to 573 s each on 16 vCPUs (AMD EPYC, Intel Xeon).", "single points with a core hole in r²SCAN, then LAK, then HSE06, in VASP, 4 runs (174 atoms): 2,311 to 4,982 s each on 16 vCPUs (AMD EPYC, Intel Xeon).", "LAK ground state, with core levels and field gradients, in VASP (174 atoms): 718 s on 16 vCPUs (AMD EPYC).", "HSE06 ground state, with core levels and field gradients, in VASP (174 atoms): 3,104 s on 16 vCPUs (AMD EPYC)."]}